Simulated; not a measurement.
{"formula": "MgHg2CdTe4", "space_group": "I-42m", "property": "relaxed structure and formation energy", "method": {"name": "r²SCAN+rVV10", "program": "dft", "known_error": "On compounds with a large volume per atom in our tests, it missed measured formation enthalpies by 0.06 eV per atom and volumes by 1.7% on average. Its competing phases and elements may have used any of our builds. Put on one zero, their energies agreed within 0.13 meV per atom in nine of ten, but about one magnetic run in fifty ended in another state."}, "notes": ["A learned potential took the relaxation's first steps, and DFT finished it. No distortion of lower symmetry was looked for, except any that an order of spins or orbitals brings, so the crystal may be unstable against one.", "The values with spin–orbit coupling rest on a further run, with no atom moved. All the others leave it out.", "The hull is built from a list of measured and predicted phases of these elements, in the same method. Most of those were relaxed by a learned potential and then loosely by DFT, which in a few left the potential's cell as it was.", "Our list of phases has no other structure of this formula, so none was compared.", "Its two gaps alone don't show whether spin–orbit coupling has inverted the bands.", "Without spin–orbit coupling, a narrow gap in r²SCAN+rVV10 of a compound of Sb, Te, Hg or Tl can be too wide as well as too narrow.", "With spin–orbit coupling a gap in r²SCAN+rVV10 is usually too narrow, unless the bands are inverted, so it needn't be nearer the real one than the gap without."], "structure": {"cell": {"a": 6.513, "c": 12.954}, "sites": [["Mg", "2a", 0, 0, 0], ["Hg", "4d", 0, 0.5, 0.25], ["Cd", "2b", 0, 0, 0.5], ["Te", "8i", 0.2475, 0.2475, 0.1231]], "relaxed_in": "r²SCAN+rVV10", "before_relaxation": {"source": "a calculated one from the Alexandria database", "space_group": "I-42m", "cell": {"a": 6.614, "c": 13.163}, "sites": [["Mg", "2a", 0, 0, 0], ["Hg", "4d", 0, 0.5, 0.25], ["Cd", "2b", 0, 0, 0.5], ["Te", "8i", 0.2471, 0.2471, 0.1227]]}}, "values": {"formation_energy_eV_per_atom": -0.456, "energy_above_hull_meV_per_atom": 11, "cohesive_energy_eV_per_atom": 2.29, "band_gap_eV": 0.72, "gap_is_direct": true, "least_direct_gap_eV": 0.72, "density_g_per_cm3": 6.34, "volume_Å3_per_atom": 34.34, "magnetic_order": "none", "formation_energy_with_spin_orbit_eV_per_atom": -0.46, "band_gap_with_spin_orbit_eV": 0.48, "least_direct_gap_with_spin_orbit_eV": 0.48, "dimensions_of_bonding": 3, "is_polar": false, "nearest_neighbours_Å": {"Mg–Te": 2.78, "Cd–Te": 2.82, "Hg–Te": 2.83}, "neighbours": {"Mg": "4 Te at 2.78 Å [MgTe₄ tetrahedron]", "Hg": "4 Te at 2.83 Å [HgTe₄ tetrahedron]", "Cd": "4 Te at 2.82 Å [CdTe₄ tetrahedron]", "Te": "1 Mg at 2.78 Å, 1 Cd at 2.82 Å and 2 Hg at 2.83 Å"}, "lowest_mixture_of_other_formulas": [{"formula": "HgTe", "space_group": "F-43m", "share_of_atoms": 0.5, "formation_energy_eV_per_atom": -0.161, "structure_is_from": "the Materials Project"}, {"formula": "CdTe", "space_group": "F-43m", "share_of_atoms": 0.25, "formation_energy_eV_per_atom": -0.517, "structure_is_from": "the Materials Project"}, {"formula": "MgTe", "space_group": "P6_3mc", "share_of_atoms": 0.25, "formation_energy_eV_per_atom": -1.029, "structure_is_from": "the Materials Project"}], "energy_above_that_mixture_meV_per_atom": 11}, "notes_on_the_results": {"notes": ["Through its 4 Te, Mg shares corners with 8 Hg and 4 Cd. Through its 4 Te, Hg shares corners with 4 Mg, 4 Hg (Hg–Te–Hg 109°) and 4 Cd. Through its 4 Te, Cd shares corners with 4 Mg and 8 Hg.", "The formation energy is relative to hcp Mg, solid Hg, hcp Cd and trigonal Te.", "No moments survive from a start with parallel spins.", "The band gap is direct, at Γ."]}, "run_times": {"relaxation_and_ground_state": ["The learned potential PET-MAD, first guess at the structure, which DFT may not use (8 atoms): 12 s on 4 vCPUs (AMD EPYC).", "r²SCAN+rVV10 single point, 4 runs (8 atoms): from 11 s (75 k-points) to 18 s (128 k-points) on 4 vCPUs (Intel Xeon), summing to 56 s.", "r²SCAN+rVV10 relaxation (8 atoms, 75 k-points, 4 steps): 20 s on 4 vCPUs (Intel Xeon Platinum 8488C).", "r²SCAN+rVV10 single point with band energies, 2 runs (8 atoms, 75 k-points): 7 s (bands at 3 k-points) and 16 s (bands at 61 k-points) on 4 vCPUs (Intel Xeon 6975P-C).", "r²SCAN+rVV10+SOC single point with band energies (8 atoms, 75 k-points, bands at 8 k-points): 39 s on 4 vCPUs (Intel Xeon 6975P-C).", "r²SCAN+rVV10+SOC single point with band energies (8 atoms, 75 k-points, with a search for the band edges over many further k-points): 4 s on one H100 GPU.", "Together these used 10 vCPU-minutes and 4 s of an H100."]}}